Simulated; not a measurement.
{"formula": "BaVF5", "space_group": "P2_12_12_1", "property": "relaxed structure and formation energy", "method": {"name": "r²SCAN+U (U = 1 eV on V)", "program": "dft", "known_error": "On oxides and halides with a U in our tests, it missed measured formation enthalpies by 0.03 eV per atom and volumes by 1% on average. Its competing phases and elements may have used any of our builds. Put on one zero, their energies agreed within 0.13 meV per atom in nine of ten, but about one magnetic run in fifty ended in another state."}, "notes": ["A learned potential took the relaxation's first steps, and DFT finished it. No distortion of lower symmetry was looked for, except any that an order of spins or orbitals brings, so the crystal may be unstable against one.", "The hull is built from a list of measured and predicted phases of these elements, in the same method. Most of those were relaxed by a learned potential and then loosely by DFT, which in a few left the potential's cell as it was.", "The energies of the metals with a U, and of O₂, F₂ and Cl₂, each have a shift that is fitted to measured formation enthalpies.", "In our tests on fluorides of Cr and Co, the method favoured the metal's higher valence by about 0.2 eV per metal atom, which bears on the energy above the hull.", "A label such as F1 counts that element's sites, in the structure's order.", "The formation energy is relative to bcc Ba, V's fitted energy and F₂'s fitted energy.", "Our list of phases has no other structure of this formula, so none was compared.", "In our tests on five chlorides and bromides, the gap in r²SCAN with a U was up to 1.5 eV too narrow. We have tested no fluoride, whose gap may be several eV too narrow.", "r²SCAN+U can choose the wrong magnetic order, or give one to a crystal that really has none."], "caution": "Some of these results are doubtful; see the notes after them.", "values": {"formation_energy_eV_per_atom": -3.684, "energy_above_hull_meV_per_atom": 0, "band_gap_eV": 1.87, "gap_is_direct": true, "least_direct_gap_eV": 1.87, "density_g_per_cm3": 4.68, "volume_Å3_per_atom": 14.35, "magnetic_order": "antiferromagnetic", "kind_of_order_is_decided_in_this_method": true, "net_moment_μB_per_formula_unit": 0.0, "dimensions_of_bonding": 3, "is_polar": false, "nearest_neighbours_Å": {"V–F": 1.89, "Ba–F": 2.66}, "neighbours": {"Ba": "12 F at 2.66 to 3.27 Å [BaF₁₂ cuboctahedron; 1 more F at 3.78 Å]", "V": "6 F at 1.89 to 2.02 Å [VF₆ octahedron, angles 85 to 96°]", "F1": "2 V at 1.96 and 2.02 Å (136° apart) and 1 Ba at 2.93 Å", "F2": "1 V at 1.89 Å and 2 Ba at 2.75 Å", "F3 and F5": "1 V at 1.90 to 1.97 Å and 3 Ba at 2.71 to 3.09 Å", "F4": "1 V at 1.90 Å and 3 Ba (1 at 2.66, 1 at 2.82 and 1 at 3.27 Å)"}, "shortest_distances_of_other_pairs_Å": {"Ba–V": 3.61, "V–V": 3.7}, "lowest_mixture_of_other_formulas": [{"formula": "Ba2V3F12", "space_group": "P-1", "share_of_atoms": 0.607, "formation_energy_eV_per_atom": -3.558, "structure_is_by_analogy": true}, {"formula": "BaVF6", "space_group": "R-3m", "share_of_atoms": 0.286, "formation_energy_eV_per_atom": -3.564, "structure_is_by_analogy": true}, {"formula": "BaF2", "space_group": "Fm-3m", "share_of_atoms": 0.107, "formation_energy_eV_per_atom": -4.197, "structure_is_from": "the Materials Project"}], "energy_above_that_mixture_meV_per_atom": -55}, "structure": {"cell": {"a": 5.07, "b": 5.622, "c": 14.093}, "sites": [["Ba", "4a", 0.2168, 0.1575, 0.1583], ["V", "4a", 0.198, 0.1459, 0.4141], ["F", "4a", -0.0076, 0.8701, 0.0046], ["F", "4a", 0.048, 0.8916, 0.4839], ["F", "4a", 0.0995, 0.6499, 0.1754], ["F", "4a", 0.1464, 0.0742, 0.8289], ["F", "4a", 0.1737, 0.5935, 0.8414]], "relaxed_in": "r²SCAN+U (U = 1 eV on V)", "before_relaxation": {"source": "a guess, made by putting other elements into another crystal's structure, and relaxing or resizing it with learned potentials", "space_group": "P2_12_12_1", "cell": {"a": 5.061, "b": 5.822, "c": 14.05}, "sites": [["Ba", "4a", 0.2235, 0.1525, 0.1574], ["V", "4a", 0.1897, 0.1433, 0.4121], ["F", "4a", 0.0347, 0.8595, 0.0166], ["F", "4a", 0.037, 0.89, 0.4777], ["F", "4a", 0.0836, 0.632, 0.1865], ["F", "4a", 0.1172, 0.0592, 0.8323], ["F", "4a", 0.1762, 0.5966, 0.8456]]}}, "notes_on_the_results": {"notes": ["Through its 12 F, Ba shares faces with 2 Ba and 3 V, edges with 4 Ba and 1 V, and corners with 4 Ba and 2 V. Through its 6 F, V shares faces with 3 Ba, an edge with 1 Ba, and corners with 2 Ba and 2 V (V–F–V 136°).", "Occupations of the d shells' natural orbitals, out of 1 for each spin, with U = 1 eV on V: V, majority 0.99 × 2, 0.23, 0.18, 0.12 and minority 0.19, 0.17, 0.10, 0.07 × 2.", "The electrons with a U may settle in several states, and this is the lowest that a search found in this cell.", "The band gap is direct, at Γ."]}, "run_times": {"relaxation_and_ground_state": ["The learned potential PET-OMat, first guess at the structure, which DFT may not use (28 atoms): 14 s on 4 vCPUs (AMD EPYC).", "r²SCAN+U single point, 8 runs (28 atoms): from 18 s (12 k-points, spin-polarised, light settings) to 97 s (24 k-points, spin-polarised) on 4 vCPUs (AMD EPYC), summing to 8.5 min.", "r²SCAN+U single point, 14 runs (spin-polarised): from 20 s (28 atoms, 24 k-points, light settings) to 1.9 min (28 atoms, 100 k-points) on 16 vCPUs (AMD EPYC), summing to 10 min.", "r²SCAN+U search for the lowest filling of the orbitals, 2 runs (28 atoms, 9 k-points, spin-polarised, light settings): 37 s to 7.4 min each on 4 vCPUs (AMD EPYC).", "r²SCAN+U relaxation (28 atoms, 24 k-points, spin-polarised, 8 steps): 55 s on 16 vCPUs (AMD EPYC).", "r²SCAN+U single point with band energies, 2 runs (28 atoms, 100 k-points, spin-polarised): 74 s (bands at 52 k-points) and 77 s (bands at 22 k-points) on 16 vCPUs (AMD EPYC).", "Together these used 4.7 vCPU-hours."]}}